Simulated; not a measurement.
{"formula": "In4Br7", "space_group": "R-3m", "property": "band gap", "method": {"name": "HSE06, without phonons or spin–orbit coupling, but for the values that name the coupling", "program": "dft", "known_error": "In our tests on 31 oxides and halides of Zn, Cd, Ga, In, Ge, Sn or Sb, HSE06's gap was nearly always narrower than the measured one, by 0.55 eV on average."}, "notes": ["HSE06's band edges were sought on its k-mesh, at points where the ground state's bands lie at or near their edges, and where its own levels pointed to a narrower gap. So a place that symmetry doesn't fix is usually taken from those bands, and is only rough.", "Coordinates of k are in the reciprocal axes of the conventional cell.", "The remaining notes are on the crystal's structure and ground state.", "A real form can lie above another if it is made at high pressure or temperature. DFT can also misrank two forms, as r²SCAN puts rutile above anatase, and hcp Co above bcc."], "values": {"band_gap_eV": 2.95, "gap_type": "indirect", "valence_top_at": "near k = (0, 0.35, 0.51)", "conduction_bottom_at": "zone-boundary point k = (0, 0, 1.5)", "least_direct_gap_eV": 3.11, "least_direct_gap_at": "Γ", "band_gap_with_spin_orbit_eV": 2.93}, "structure": {"cell": {"a": 7.524, "c": 46.01}, "sites": [["In", "3a", 0, 0, 0], ["In", "3b", 0, 0, 0.5], ["In", "6c", 0, 0, 0.0839], ["In", "6c", 0, 0, 0.2091], ["In", "6c", 0, 0, 0.3514], ["Br", "6c", 0, 0, 0.1544], ["Br", "18h", 0.1532, 0.8468, 0.4386], ["Br", "18h", 0.168, 0.832, 0.9664]], "relaxed_in": "r²SCAN+rVV10", "starting_structure": "a measured one from the Crystallography Open Database"}, "ground_state": {"method": "r²SCAN+rVV10", "program": "dft", "energy_above_hull_meV_per_atom": 35, "band_gap_eV": 2.46, "magnetic_order": "none"}, "notes_on_the_results": {"notes": ["The gap with spin–orbit coupling is HSE06's, less the 0.02 eV that the coupling takes from the gap in r²SCAN on this structure.", "The remaining notes are on the crystal's structure and ground state.", "Another structure of this formula, one from the Materials Project in space group C2/c, lies 7 meV per atom below the crystal."]}, "run_times": {"this_property": ["HSE06 single point with band energies (22 atoms, 16 k-points, bands at 3 k-points): 42 s on 16 vCPUs (AMD EPYC).", "r²SCAN single point, 2 runs (22 atoms): 12 s (16 k-points) and 20 s (50 k-points) on 4 vCPUs (AMD EPYC).", "r²SCAN single point with band energies, 3 runs (22 atoms, 16 k-points): from 7 s (bands at 12 k-points) to 11 s (bands at 25 k-points) on 16 vCPUs (AMD EPYC), summing to 28 s.", "r²SCAN+SOC single point with band energies (22 atoms, 16 k-points, with a search for the band edges over many further k-points): 15 s on 16 vCPUs (AMD EPYC).", "Together these used 25 vCPU-minutes.", "Of these, the runs added for a study of the band edges with spin–orbit coupling (methods run: r²SCAN, r²SCAN+SOC) used 14 vCPU-minutes.", "A calculation may also rest on runs that weren't added for it."]}}